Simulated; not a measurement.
{"formula": "Cu2MgSiSeS3", "space_group": "Cm", "property": "point defect", "of": {"defect": "N on S's site", "site": ["S", "2a", 0.8867, 0, 0.7336]}, "method": {"name": "r²SCAN supercell at one k-point, searched from several starting structures in PBEsol, corrected for its size, and set against HSE06's band edges", "program": "VASP 6.6.1, with our DFT code for the band edges and the permittivity, and pydefect 0.10.1 for the correction", "known_error": "Twenty-four acceptors' levels were 0.26 eV from measured ones on average, and mostly too deep, and localised holes were up to 0.8 eV too deep; formation energies were 0.5 eV off for Schottky and Frenkel pairs, nearly all in halides, and a like calculation of neutral oxygen vacancies was 0.8 eV off."}, "notes": ["Charges from +1 to −1 were calculated, in a supercell of 48 atoms whose images lie 10.1 Å apart. There, at one mean-value k-point, away from Γ, VASP relaxed eleven defect structures with PBEsol, and then, with r²SCAN, the best at each charge that the defect held. A relaxation stops, often at its first step in the second functional, once it is predicted to gain under 4 meV more in the first or 8 meV in the second, and that gain is counted. One that runs out of steps may have up to 50 meV left. The size correction (after Kumagai and Oba) uses a static permittivity of 8.4 to 8.6 by axis. Of two sites it is on the one that is lowest at a charge of −1, by 0.03 eV in PBEsol. Its other charges were started only there, and on another site its levels may differ.", "N₂ is taken as no richer than at 1000 K and 1 bar, and all else is at 0 K.", "The remaining notes are on the crystal's structure and ground state.", "r²SCAN puts Cu's and Ag's filled d levels too high, so such a compound's gap is typically 0.6 to 1.1 eV too narrow, and can close."], "caution": "Some of these results are doubtful; see the notes after them.", "values": {"host_band_gap_eV": 2.69, "stable_charges": [0, -1], "further_charges_may_be_stable": true, "transition_levels": [{"charges": "0/-1", "above_valence_band_eV": 0.77, "below_conduction_band_eV": 1.91, "kind": "hole localised at the defect"}], "formation_energy_with_fermi_level_at_valence_band_top_eV": {"0": 2.39, "-1": 3.16}, "formation_energy_with_fermi_level_in_mid_gap_eV": 1.82, "growth_for_these_energies": {"favours_the_defect": "most", "chemical_potentials_from_elements_at_0_K_eV": {"N": -1.58, "S": -0.85}, "in_equilibrium_with": ["the phases into which the crystal would decompose, in its place", "elemental Cu", "solid Cu₃SiS₄ from Alexandria", "solid Mg₂SiS₄ from the Materials Project", "solid MgS from the Materials Project", "solid Si₃N₄ from the Materials Project"]}, "unpaired_electrons": {"0": 1, "-1": 0}, "capture_of_a_carrier": {"charge_before": 0, "captures": "electron", "zero_phonon_line_eV": 1.91, "relaxation_energy_eV": 0.19, "mean_phonon_energy_meV": 43, "huang_rhys_factor": null, "classical_barrier_to_nonradiative_capture_eV": 3.88, "emission_peak_if_radiative_eV": 1.72, "emission_width_at_300_K_eV": 0.26}}, "structure": {"cell": {"a": 7.73, "b": 7.718, "c": 6.441, "beta": 126.28}, "sites": [["Cu", "4b", 0, 0.236, 0], ["Mg", "2a", 0.4921, 0, 0.4727], ["Si", "2a", 0.9837, 0, 0.4826], ["Se", "2a", 0.3494, 0, 0.746], ["S", "2a", 0.8867, 0, 0.7336], ["S", "4b", 0.3639, 0.2769, 0.234]], "relaxed_in": "r²SCAN", "starting_structure": "a calculated one from the Open Quantum Materials Database"}, "ground_state": {"method": "r²SCAN", "program": "our DFT code", "energy_above_hull_meV_per_atom": 15, "magnetic_order": "none"}, "notes_on_the_results": {"notes": ["Aligned by the mean electrostatic potential, HSE06's valence-band top lies 0.72 eV below r²SCAN's, and its conduction-band bottom 0.07 eV above r²SCAN's, whose gap is 1.90 eV with the supercell's settings. Unless it is said below, a deep level stays put while those edges move, so its depth changes by that edge's shift.", "At the level (0/−1) the hole is localised on a pair of Cu that were 2.86 Å apart. Its energy is taken from the orbital that it empties, in the distorted cell with that orbital filled, since r²SCAN would spread it out, and moves with the valence-band top from r²SCAN to HSE06. It isn't known whether the defect can turn positive, since no starting structure put a second hole into the first one's distortion.", "At a charge of −1, it has 1 Si at 1.68 Å, 2 Cu at 1.99 Å and 1 Mg at 2.03 Å, where S had 1 Si at 2.15 Å, 2 Cu at 2.29 Å and 1 Mg at 2.46 Å. At a charge of 0 the defect has the localised hole. It is shared by two Cu, which close from 2.86 to 2.70 Å and hold 34% of its orbital each.", "These energies put the crystal 15 meV per atom above its competing phases of other formulas, which is within the functional's error, so it is taken as level with them, which narrows the chemical potentials' range or fixes them.", "At a charge of 0 the defect can capture an electron from the conduction-band bottom, which frees 1.91 eV. The atoms then move, by 3.9 amu^½ Å in mass-weighted distance, and give 0.19 eV to phonons, so the emission peaks at 1.72 eV. Of that relaxation, 0.07 eV is the correction for the cell's size, mostly for the ions' polarisation beyond it. The motion and its forces are only those within the cell. By the forces that set off that motion, the phonons' mean energy is 43 meV, and so the Huang–Rhys factor is 4.5. That makes the band 0.21 eV wide at half its height in the cold, and 0.26 eV at 300 K. The two states' parabolas cross 3.9 eV up, which is the classical barrier to capture without light. Any error in HSE06's gap passes into these energies. Stiff modes rule the phonons' mean energy, and far softer ones the atoms' motion, so that Huang–Rhys factor can't be trusted. In our tests in GaN, this method's emission peaks were 0.15 to 0.9 eV too low.", "With the Fermi level at the valence-band top, the formation energy is 4.01 eV at a charge of +1. By these runs that charge is never stable, and in a larger cell the defect may not keep it.", "Only the nearest neighbours are listed, so longer bonds may be left out. HSE06 often makes so wide a gap too narrow, by a few tenths of an eV or, in the widest, by over 2 eV, so levels may lie further from one edge or both than is given, and one just inside the true gap may be missed. The edges' error also passes into the formation energies of charged states, and of those with a shallow or localised carrier."]}, "run_times": {"this_property": ["Our DFT code, r²SCAN single point (8 atoms, 60 k-points): 10 s on 4 vCPUs (AMD EPYC).", "Our DFT code, HSE06 single point with band energies (8 atoms, 60 k-points, bands at 3 k-points): 53 s on 16 vCPUs (AMD EPYC).", "Our DFT code, r²SCAN single point with band energies (8 atoms, 128 k-points, bands at 4 k-points): 16 s on 4 vCPUs (AMD EPYC).", "Our DFT code, r²SCAN DFPT Γ-point phonons, permittivity and Born charges with their ground state (8 atoms, 100 k-points, further k-points of its own for the field's response): 38 s on 16 vCPUs (AMD EPYC).", "pydefect, finite-size charge corrections, 14 runs: 2 to 3 s each on 4 vCPUs (AMD EPYC), summing to 30 s.", "Its runs, timed or not, include those on the perfect crystal, and any on an element, but not those behind its hull of competing phases."]}}